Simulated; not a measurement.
{"formula": "Sc3Au2Hg3", "space_group": "P-62m", "property": "Mössbauer parameters", "of": {"nucleus": "197Au"}, "method": {"name": "r²SCAN", "program": "dft", "known_error": "Those of linear gold(I) were 11 to 38% too small, and those of square-planar gold(III) up to 1.9 mm/s off, most of all where the measured one is near zero."}, "notes": ["Spin–orbit coupling is left out, which can move the gradients at and beside Au and Hg. In our tests it moved some heavy elements' by next to nothing, and Bi's in Bi₂Se₃ by over half.", "The line was fitted to shifts from −1.47 to +2.45 mm/s, so one outside that range may be further off."], "structure": {"cell": {"a": 7.499, "c": 3.388}, "sites": [["Sc", "3f", 0.4097, 0, 0], ["Au", "2d", "1/3", "2/3", 0.5], ["Hg", "3g", 0.7681, 0, 0.5]], "relaxed_in": "r²SCAN", "starting_structure": "a calculated one from the Alexandria database"}, "values": {"sites": {"Au": {"isomer_shift_mm_per_s": null, "quadrupole_splitting_mm_per_s": 1.1, "Vzz_1e21_V_per_m2": 10.4, "asymmetry": 0, "Vzz_axis": "along c"}}}, "ground_state": {"method": "r²SCAN", "program": "dft", "energy_above_hull_meV_per_atom": 0, "magnetic_order": "none"}, "notes_on_the_results": {"notes": ["The parameters are for atoms at rest. Velocities are for the γ ray of 77.3 keV. The splitting has the sign of eQVzz, for the ground level's tabulated quadrupole moment Q of +547 mb (Stone, IAEA, INDC(NDS)-0833, 2021).", "At Au the isomer shift comes out as +6.39 mm/s.", "By Löwdin's projections in the DFT code, Au's d orbitals hold 9.59 electrons, and dxy + dx²−y² − (dxz + dyz)/2 − dz² is −0.02, with z along the axis of Vzz. These counts move charge from anions to cations, so they compare only between sites with like neighbours, and to about 0.03 electron. A positive imbalance makes Vzz more positive, but uneven p orbitals, which aren't counted, often outweigh it.", "The isomer shift is against a source in Pt, from the density at the nucleus by a straight line that is fitted to the measured shifts of 12 sites. It misses those by nearly a fifth of their range, so the shift isn't given as a value."]}, "run_times": {"this_property": ["r²SCAN single point with electric field gradients (8 atoms, 2,904 k-points): 2.1 min on 4 vCPUs (Intel Xeon).", "r²SCAN single point with electric field gradients on a coarser k-mesh as a check (8 atoms, 1,539 k-points): 66 s on 4 vCPUs (Intel Xeon).", "r²SCAN single point (8 atoms, 735 k-points): 45 s on 4 vCPUs (Intel Xeon).", "Together these used 16 vCPU-minutes."]}}